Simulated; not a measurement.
{"formula": "TaWO6", "space_group": "Fm-3m", "property": "magnetic moments under pressure", "method": {"name": "r²SCAN, from cells of slightly less and more volume with the shape and atoms relaxed, at 0 K", "program": "dft", "known_error": "In our tests of r²SCAN on three strongly magnetic metals, the net moment's fall with pressure was within 12% of the measured one in two of them, but three times too small in YFe₂, and in 29 crystals whose d ln m/d ln V was 1 or more, another meta-GGA found no magnetic order in half, and typically differed by a factor of two in the rest."}, "notes": ["The values leave out spin–orbit coupling.", "The remaining notes are on the crystal's structure and ground state.", "Without a U, r²SCAN can turn an insulating oxide or halide with moments into a metal.", "r²SCAN can give a metal moments that are too large, or that the real one lacks, and can choose the wrong order."], "structure": {"cell": {"a": 7.719}, "sites": [["Ta", "4a", 0, 0, 0], ["W", "4b", 0.5, 0.5, 0.5], ["O", "24e", 0.2544, 0, 0]], "relaxed_in": "r²SCAN", "starting_structure": "a calculated one from the Alexandria database"}, "values": {"log_moment_slope_with_log_volume": 0.58, "hydrostatic_bulk_modulus_GPa": 228}, "ground_state": {"method": "r²SCAN", "program": "dft", "energy_above_hull_meV_per_atom": 160, "magnetic_order": "ferromagnetic"}, "notes_on_the_results": {"notes": ["With 2% less and more volume (steps of 0.02 in ln V), and the shape and atoms relaxed, in the same magnetic order, the pressure changes by +4.76 and −4.36 GPa, which is a bulk modulus of 228 GPa.", "The integral of the spin density's size, which is 0.18 μB per atom, changes by −1.13% when squeezed and by +1.20% when stretched, so d ln m/d ln V is 0.58. The net moment doesn't change."]}, "run_times": {"this_property": ["r²SCAN relaxation in a fixed cell, 3 runs (8 atoms, 9×9×9 k-mesh, spin-polarised): from 6 s (2 steps) to 9 s (3 steps) on 16 vCPUs (AMD EPYC), summing to 22 s."]}}